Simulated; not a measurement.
{"molecule": "ZnCl(OPh)", "what": "The cross section and rate for the ionisation of chloro(phenoxo)zinc by electrons, with its polarisability, in the gas", "formula": "C6H5ClOZn", "ligands": {"OPh": "phenoxo"}, "about": "Each species is calculated as one molecule in vacuum, in its lowest form found. Molecules are chosen to fill series, and some have never been made.", "series": ["The ions of ZnClX, in the gas"], "method": {"structure": "The lowest form found of the neutral, a singlet, from starts that the learned potential OrbMol-v2 proposed. It was relaxed in ωB97X-D3(BJ), in PySCF.", "cross_section": "The binary-encounter-Bethe (BEB) model of Kim and Rudd (Phys. Rev. A 50, 3954), a formula with no fitted constant, on the binding and kinetic energies of Hartree–Fock orbitals from PySCF 2.15.1. Those are in def2-TZVP. The level with the largest share (98%) of the orbital that ωB97X-D3(BJ)'s ion lacks is moved to ωB97M-V's vertical ionisation energy, as is any that lies above that, and the others keep Hartree–Fock's energies, which are often too deep. The rates depend strongly on those levels, so they're rougher than the peak. It's the total over all the ions that a collision gives, but leaves out excitation followed by autoionisation. Orbitals of like energies are listed together. Atoms beyond Ne have that basis uncontracted, and SBKJC core potentials, after Huo and Kim (Chem. Phys. Lett. 319, 576). Ionisation from those cores is left out.", "on_G₀W₀'s_levels": "The same sum, on ωB97X-D3(BJ)'s orbitals in that basis, with their binding energies from PySCF's G₀W₀ (density-fitted, by analytic continuation), and with no level moved. Each estimates a band of the photoelectron spectrum, without spin–orbit coupling, though beyond about 20 eV a real band often breaks up into satellites. Levels that DFT puts deeper than 40 eV only keep DFT's energies, and are marked so. A level's make-up is Löwdin's, in the free atoms' orbitals.", "dipole_and_polarisability": "ωB97M-V without its VV10 term, in PySCF, with all electrons in x2c-TZVPPall and diffuse functions. The polarisability is the electronic part alone, from the dipole in small static fields."}, "checks_against_measurements": ["On 13 measured peak cross sections of main-group molecules (etchants, CO2 and halides of Si, Ga, Ge and Sn), BEB on Hartree–Fock's levels is off by a mean of 1.54 Å² (20.6%), and it misses the limits that were set beforehand (20% in values, 50% in their differences, and 85% of those with the right sign). Its mean signed error is -9.8%, and its largest is 3.71 Å². Its differences between related molecules are 38% off, and 10 of the 11 that are clearly not zero have the right sign. On those 13, BEB on G₀W₀'s levels is off by 22.7%, and misses the limits too. On 7 more (alcohols, oxides of nitrogen and C2H2), which are too few to judge, the two are off by 12.5% and 20.6%, or 16.1% and 19.5% with a rough value for SiMe4.", "The rates, and the cross sections away from the peak, aren't checked.", "On 240 measured photoelectron bands up to 20 eV, of 50 small closed-shell molecules with no metal (matched in order), G₀W₀ is off by a mean of 0.24 eV (1.6%) and at most 1.0 eV, which passes the limit of 3% that was set beforehand. On 58 measured first bands of closed shells, many with heavy atoms, G₀W₀ is off by a mean of 0.15 eV (1.3%) and at most 0.5 eV, which passes the limit of 3% that was set beforehand. Radicals' aren't checked.", "On 16 measured polarisabilities (of hydrides, halides, three metallocenes and OsO4), ωB97M-V is off by a mean of 0.31 Å³ (3.6%), which passes the limit of 6% that was set beforehand, as do its trends. It had no case like this one, so this counts as unchecked."], "vertical_ionisation_energy_eV": {"ωB97M-V": 8.27, "PBE0-D3(BJ)": 8.2, "r²SCAN-D4": 8.14, "B2GP-PLYP-D3(BJ)": 8.35}, "Hartree–Fock_orbitals_[binding_eV,kinetic_eV,electrons]": [[8.4, 35.3, 2, "moved to the ionisation energy"], [9.3, 28.0, 2], [12.5, 29.1, 2], [12.5, 34.4, 2], [12.8, 44.2, 2], [12.9, 32.5, 2], [13.9, 35.0, 2], [14.1, 39.2, 2], [14.2, 44.2, 2], [15.5, 45.6, 2], [16.0, 32.2, 2], [16.3, 43.2, 2], [17.5, 42.4, 2], [17.8, 50.0, 2], [19.0, 40.0, 2], [21.8, 77.7, 2], [22.6, 74.4, 2], [23.3, 222.0, 2], [23.4, 297.9, 6], [23.5, 268.9, 2], [27.1, 49.0, 2], [27.6, 42.1, 2], [29.3, 21.9, 2], [31.0, 41.4, 2], [36.8, 70.1, 2], [107.9, 151.1, 6], [160.1, 79.1, 2], [306.0, 435.9, 12], [559.3, 794.4, 2]], "BEB_cross_section_Å²": {"10 eV": 0.459, "12 eV": 1.19, "15 eV": 2.93, "20 eV": 6.68, "30 eV": 12.3, "50 eV": 17.4, "70 eV": 18.7, "100 eV": 18.5, "200 eV": 15.2, "500 eV": 9.28, "1000 eV": 5.76}, "its_peak": {"eV": 79, "Å²": 18.8}, "BEB_rate_coefficient_for_Maxwellian_electrons_m³_per_s": {"kT = 2 eV": {"value": 6.5e-16, "with_the_methods'_highest_and_lowest_ionisation_energies": [6.3e-16, 6.8e-16]}, "kT = 3 eV": {"value": 4.4e-15, "with_the_methods'_highest_and_lowest_ionisation_energies": [4.3e-15, 4.5e-15]}, "kT = 5 eV": {"value": 2.6e-14, "with_the_methods'_highest_and_lowest_ionisation_energies": [2.5e-14, 2.6e-14]}, "kT = 10 eV": {"value": 1.3e-13, "with_the_methods'_highest_and_lowest_ionisation_energies": [1.3e-13, 1.3e-13]}}, "on_G₀W₀'s_levels": {"G₀W₀_levels_[binding_eV,kinetic_eV,electrons,make-up]": [[8.4, 41.4, 2, "75% C 2p, 22% O 2p"], [9.3, 30.0, 2, "98% C 2p"], [11.3, 57.2, 2, "48% O 2p, 26% C 2p"], [11.9, 35.9, 2, "84% Cl 3p"], [11.9, 36.9, 2, "54% C 2p, 30% O 2p"], [12.0, 30.6, 2, "90% Cl 3p"], [12.8, 43.1, 4, "56% C 2p, 22% H 1s"], [13.5, 39.2, 2, "69% Cl 3p"], [13.7, 42.0, 2, "61% C 2p, 33% O 2p"], [14.6, 33.2, 2, "70% C 2p, 25% H 1s"], [14.8, 50.3, 2, "55% C 2p"], [15.6, 45.9, 2, "69% C 2p"], [16.0, 74.7, 2, "34% C 2p, 21% O 2p"], [17.1, 72.3, 2, "47% C 2p, 21% H 1s"], [18.6, 163.6, 2, "49% Zn 3d, 27% C 2p"], [18.7, 294.1, 8, "96% Zn 3d"], [19.6, 76.6, 2, "36% C 2p, 23% C 2s"], [20.0, 47.2, 2, "48% C 2p, 26% C 2s"], [23.1, 49.1, 2, "52% C 2s, 29% C 2p"], [23.6, 42.8, 2, "59% C 2s, 27% C 2p"], [24.9, 18.8, 2, "91% Cl 3s"], [26.2, 42.1, 2, "65% C 2s, 21% C 2p"], [31.0, 70.3, 2, "62% O 2s"], [92.1, 150.4, 6, "100% Zn 3p", "DFT's"], [139.3, 78.7, 2, "100% Zn 3s", "DFT's"], [280.0, 435.4, 12, "99% C 1s", "DFT's"], [523.2, 793.9, 2, "100% O 1s", "DFT's"]], "BEB_cross_section_Å²": {"10 eV": 0.396, "12 eV": 1.14, "15 eV": 3.43, "20 eV": 7.77, "30 eV": 14.2, "50 eV": 19.7, "70 eV": 21.0, "100 eV": 20.8, "200 eV": 17.0, "500 eV": 10.4, "1000 eV": 6.49}, "its_peak": {"eV": 78, "Å²": 21.1}, "BEB_rate_coefficient_for_Maxwellian_electrons_m³_per_s": {"kT = 2 eV": 6.8e-16, "kT = 3 eV": 4.9e-15, "kT = 5 eV": 2.9e-14, "kT = 10 eV": 1.5e-13}, "agreement": "Its first level, at 8.35 eV, is 1% above ωB97M-V's vertical ionisation energy. Its peak is 12% above that on Hartree–Fock's levels, and its rate at kT = 3 eV is 11% above theirs."}, "in_ωB97M-V": {"dipole_moment_D": 0.47, "mean_polarisability_Å³": 16.5}, "atoms_in_ωB97X-D3(BJ)_Å": "Zn 0.000 0.000 0.000; Cl 0.224 -0.056 2.067; C -0.565 -0.650 -3.956; C -0.837 -1.707 -4.822; C -0.985 -3.011 -4.339; C -0.857 -3.247 -2.970; C -0.585 -2.193 -2.096; C -0.437 -0.885 -2.578; O -0.172 0.169 -1.766; H -0.448 0.372 -4.324; H -0.935 -1.508 -5.893; H -1.198 -3.835 -5.025; H -0.970 -4.260 -2.573; H -0.487 -2.395 -1.020", "run_times": ["ωB97X-D3(BJ) relaxations of a neutral species, with its vibrations, and its single points in four functionals and with spin–orbit coupling, and its ions at that structure, its Hartree–Fock orbitals and its dipole in small fields, in PySCF (14 atoms): 630 s on 8 vCPUs (AMD EPYC).", "ωB97X-D3(BJ) single points of a neutral and its cation, with the neutral's Hartree–Fock orbitals and G0W0 levels, in PySCF (14 atoms): 124 s on 8 vCPUs (AMD EPYC)."]}